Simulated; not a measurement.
{"formula": "LaCuAl4", "space_group": "Cmcm", "property": "orbital make-up of the electronic states", "method": {"name": "r²SCAN, with Löwdin's projections of the states", "program": "our DFT code", "known_error": "In our tests on 61 crystals, our DFT code and VASP agreed within 0.05 eV on a centre and 1 point on a share nine times in ten, but another choice of orbitals often changes a share by 10 to 60% of itself, and typically moves a centre by 0.1 eV, or by 0.3 for an early metal's d and 0.7 for a metal's p."}, "notes": ["Our DFT code projects the states on free atoms' orbitals, made orthogonal by Löwdin's method, and our own script averages over energy, so counts and shares are approximate.", "A shell's centre is the mean energy of the middle 80% of its filled states, over all its element's atoms, and its marks are the means around their 10% and 90% points. Its count includes its share of the bonds, so a formally empty shell has one too.", "Energies are from the Fermi level, and states are counted down to −12 eV, or −17 for La 5d and Al 3p. A shell may have gaps between its marks, so its centre is a mean and needn't be a level. Weight in a distant band can pull a mark far out, and the centre too.", "Densities of states are of both spins, and are converged to about 5%, except beside narrow peaks and in dips. Those at the Fermi level are averaged over about 0.1 eV, so beside a steep edge they take in its tail.", "The rest of the states lies in shells that aren't named, such as most elements' outer s, or in no orbital, as between the atoms. Most metals' empty p shells aren't projected on, so their neighbours' counts and shares take in part of that weight.", "The d shell of La is wide enough to take in part of the neighbours' states, so its weight in the filled states and at the Fermi level can be too high.", "The f shell of La is empty in the free atom, so its count is mixed in from other states, and its weight in the filled states and at the Fermi level depends much on the projection."], "structure": {"cell": {"a": 4.18, "b": 15.935, "c": 6.748}, "sites": [["La", "4c", 0, 0.3877, 0.25], ["Cu", "4c", 0, 0.7288, 0.25], ["Al", "4a", 0, 0, 0], ["Al", "4c", 0, 0.5787, 0.25], ["Al", "8f", 0, 0.1874, 0.0567]], "relaxed_in": "r²SCAN", "starting_structure": "a calculated one from the Alexandria database"}, "values": {"filled_shells": {"La 5d": {"electrons_per_atom": 2.7, "centre_eV": -2.57, "lower_mark_eV": -6.1, "upper_mark_eV": -0.6}, "La 4f": {"electrons_per_atom": 0.2, "centre_eV": -1.59, "lower_mark_eV": -4.5, "upper_mark_eV": -0.2}, "Cu 3d": {"electrons_per_atom": 9.7, "centre_eV": -4.38, "lower_mark_eV": -5.1, "upper_mark_eV": -3.4}, "Al 3p": {"electrons_per_atom": 2.1, "centre_eV": -3.46, "lower_mark_eV": -7.8, "upper_mark_eV": -0.9}}, "states_at_the_fermi_level_per_eV_per_atom": 0.28, "mean_states_per_eV_per_atom_in_ranges_from_the_fermi_level": {"−1.5 to 0 eV": 0.32, "−0.3 to 0 eV": 0.28, "0 to 0.3 eV": 0.3, "0 to 1.5 eV": 0.44}, "shares_at_the_fermi_level_percent": {"Al 3p": 47, "La 5d": 25, "La 4f": 6, "Cu 3d": 4, "the rest": 18}, "states_at_the_fermi_level_per_eV_per_atom_of_its_element": {"La 5d": 0.42, "La 4f": 0.11, "Cu 3d": 0.061, "Al 3p": 0.2}}, "ground_state": {"method": "r²SCAN", "program": "our DFT code", "energy_above_hull_meV_per_atom": 44, "magnetic_order": "none"}, "notes_on_the_results": {"notes": ["Within 1.5 eV of the Fermi level the density of states, per eV and atom and averaged over about 0.1 eV, is highest (0.61) at the upper end of that range. Within 1.5 eV of the Fermi level it is lowest (0.24) at −0.30 eV."]}, "run_times": {"this_property": ["Our DFT code, r²SCAN single point with density of states (12 atoms, 486 k-points, 2,560-point k-mesh for the density of states): 39 s on 16 vCPUs (AMD EPYC)."]}}